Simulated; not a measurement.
{"formula": "Rb2Th2S5", "space_group": "Cmce", "property": "phonon spectrum", "method": {"name": "harmonic phonons by finite displacements in r²SCAN+rVV10", "program": "The DFT code for the forces and phonopy 4.13 for the interpolation, with our own scripts for the force constants and sums", "known_error": "In our tests of r²SCAN on insulators without moments, the highest optical frequency at Γ, without any longitudinal shift, was typically 1.3% from the measured one (91 crystals) and the entropy at 298 K 1.2% (62), with nine in ten within about 6 and 4%, but one soft polar mode was 30% too low."}, "notes": ["The force constants are from frozen waves at 6 distinct wavevectors, on a superlattice that is at least 15 Å across.", "The LO–TO splitting is from Born charges and ε∞ found by perturbation theory with r²SCAN.", "The sums over the modes are given whether or not the crystal survives to each temperature, and leave out anharmonicity and thermal expansion.", "An instability between the calculated wavevectors could be missed, as could a weak one to a uniform strain.", "The Debye temperature is that of a Debye spectrum with the same mean frequency, and can lie far from the usual one, which rests on the sound waves.", "The dispersion's lines are in the reciprocal axes of the conventional cell, and run from Γ up to the wave that doubles the primitive cell. A point with * is interpolated, which is least sure for the lowest branches, and can make a real mode imaginary. At ζ = 0 the longitudinal modes have their shift for that direction.", "Wavevectors q are in the reciprocal axes of the conventional cell.", "The vibrations are calculated without spin–orbit coupling, which can shift them with such heavy atoms.", "The remaining notes are on the crystal's structure and ground state.", "The gap in r²SCAN+rVV10 is typically 20 to 30% too narrow, by our tests.", "With spin–orbit coupling a gap in r²SCAN+rVV10 is usually too narrow, so it needn't be nearer the real one than the gap without."], "values": {"has_imaginary_modes": false, "highest_frequency_cm-1": 338, "optical_frequencies_at_gamma_cm-1": [54, 55, 57, 63, 66, 70, 70, 72, 73, 77, 82, 90, 91, 95, 101, 102, 106, 108, 113, 116, 125, 136, 136, 140, 147, 147, 152, 172, 173, 175, 175, 184, 184, 190, 191, 215, 227, 228, 229, 233, 233, 246, 248, 263, 264, 288, 303, 310, 310, 314, 332], "frequencies_at_zone_boundary_cm-1": {"q = (1, 0, 0)": [22, 25, 50, 56, 56, 60, 61, 63, 66, 70, 70, 74, 76, 81, 90, 91, 93, 96, 103, 104, 108, 116, 118, 125, 137, 137, 141, 146, 148, 152, 172, 173, 175, 177, 184, 184, 184, 191, 227, 228, 229, 234, 236, 242, 246, 248, 263, 263, 288, 310, 310, 318, 319, 332], "q = (0, 0, 1/2)": [38, 38, 48, 48, 60, 60, 67, 67, 70, 70, 74, 74, 80, 80, 87, 87, 88, 88, 102, 102, 106, 106, 133, 133, 137, 137, 148, 148, 158, 158, 160, 160, 165, 165, 193, 193, 215, 215, 218, 218, 231, 231, 248, 248, 248, 248, 271, 271, 295, 295, 312, 312, 328, 328], "q = (1/2, 1/2, 0)": [41, 41, 52, 52, 61, 61, 65, 65, 72, 72, 74, 74, 79, 79, 86, 86, 87, 87, 97, 97, 109, 109, 133, 133, 137, 137, 147, 147, 157, 157, 160, 160, 165, 165, 195, 195, 210, 210, 223, 223, 231, 231, 247, 247, 249, 249, 266, 266, 299, 299, 313, 313, 325, 325], "q = (1, 0, 1/2)": [47, 47, 56, 56, 57, 57, 66, 66, 69, 69, 78, 78, 82, 82, 83, 83, 85, 85, 94, 94, 109, 109, 133, 133, 136, 136, 148, 148, 156, 156, 159, 159, 165, 165, 199, 199, 205, 205, 227, 227, 231, 231, 247, 247, 248, 248, 263, 263, 302, 302, 313, 313, 323, 323], "q = (1/2, 1/2, 1/2)": [50, 50, 53, 53, 55, 55, 62, 62, 69, 69, 71, 71, 80, 80, 82, 82, 95, 95, 104, 104, 122, 122, 124, 124, 125, 125, 137, 137, 153, 153, 160, 160, 175, 175, 195, 195, 216, 216, 225, 225, 236, 236, 248, 248, 252, 252, 267, 267, 288, 288, 297, 297, 338, 338]}, "dispersion_cm-1": {"(ζ, 0, 0)": {"ζ = 0": [0, 0, 0, 54, 55, 57, 63, 66, 70, 70, 72, 73, 77, 82, 90, 91, 95, 101, 103, 106, 108, 116, 125, 126, 136, 136, 140, 147, 147, 152, 172, 173, 175, 176, 184, 184, 190, 191, 227, 228, 229, 233, 233, 244, 246, 248, 263, 264, 288, 310, 310, 314, 323, 332], "ζ = 1/2*": [15, 17, 37, 52, 55, 63, 63, 63, 65, 70, 70, 73, 76, 88, 88, 89, 92, 98, 105, 106, 106, 117, 122, 125, 136, 136, 141, 148, 149, 149, 172, 174, 174, 177, 184, 184, 185, 193, 227, 227, 229, 234, 235, 243, 247, 247, 263, 263, 288, 310, 310, 316, 322, 332], "ζ = 1": [22, 25, 50, 56, 56, 60, 61, 63, 66, 70, 70, 74, 76, 81, 90, 91, 93, 96, 103, 104, 108, 116, 118, 125, 137, 137, 141, 146, 148, 152, 172, 173, 175, 177, 184, 184, 184, 191, 227, 228, 229, 234, 236, 242, 246, 248, 263, 263, 288, 310, 310, 318, 319, 332]}, "(0, ζ, 0)": {"ζ = 0": [0, 0, 0, 54, 55, 57, 63, 66, 70, 70, 72, 73, 77, 82, 90, 91, 95, 101, 103, 106, 108, 113, 116, 125, 136, 140, 147, 147, 152, 165, 172, 173, 175, 184, 184, 190, 191, 215, 218, 227, 229, 233, 233, 246, 248, 263, 264, 273, 288, 303, 310, 314, 326, 332], "ζ = 1/2*": [35, 48, 48, 57, 59, 61, 62, 68, 69, 73, 74, 78, 79, 79, 83, 83, 88, 91, 94, 103, 105, 110, 132, 134, 136, 138, 146, 148, 155, 159, 160, 160, 165, 165, 194, 199, 205, 215, 218, 228, 228, 233, 247, 247, 247, 249, 262, 271, 296, 302, 312, 313, 324, 327], "ζ = 1": [22, 25, 50, 56, 56, 60, 61, 63, 66, 70, 70, 74, 76, 81, 90, 91, 93, 96, 103, 104, 108, 116, 118, 125, 137, 137, 141, 146, 148, 152, 172, 173, 175, 177, 184, 184, 184, 191, 227, 228, 229, 234, 236, 242, 246, 248, 263, 263, 288, 310, 310, 318, 319, 332]}, "(0, 0, ζ)": {"ζ = 0": [0, 0, 0, 54, 56, 57, 63, 66, 70, 70, 72, 73, 77, 82, 90, 91, 95, 101, 103, 106, 108, 113, 116, 125, 136, 140, 147, 147, 152, 163, 172, 175, 175, 184, 184, 190, 191, 215, 215, 228, 229, 233, 233, 246, 248, 263, 264, 273, 288, 303, 310, 314, 325, 332], "ζ = 1/4*": [19, 28, 43, 51, 54, 58, 65, 66, 66, 69, 72, 76, 79, 80, 87, 90, 92, 97, 100, 101, 111, 113, 122, 129, 137, 145, 147, 148, 150, 159, 163, 165, 170, 177, 190, 192, 204, 215, 217, 226, 229, 232, 237, 247, 248, 258, 267, 273, 290, 301, 310, 315, 325, 331], "ζ = 1/2": [38, 38, 48, 48, 60, 60, 67, 67, 70, 70, 74, 74, 80, 80, 87, 87, 88, 88, 102, 102, 106, 106, 133, 133, 137, 137, 148, 148, 158, 158, 160, 160, 165, 165, 193, 193, 215, 215, 218, 218, 231, 231, 248, 248, 248, 248, 271, 271, 295, 295, 312, 312, 328, 328]}}, "density_of_states": {"bin_width_cm-1": 20, "percent_of_modes": [0, 2, 8, 15, 11, 5, 7, 8, 6, 5, 3, 8, 7, 3, 3, 4, 3]}, "mean_frequency_cm-1": 158, "mean_frequency_by_element_cm-1": {"Rb": 82, "Th": 95, "S": 214}, "debye_temperature_of_the_mean_frequency_K": 304, "widest_gap_cm-1": 15, "branch_groups": [{"branches": 48, "range_cm-1": [0, 273], "kinetic_energy_percent": {"S": 51, "Rb": 25, "Th": 25}}, {"branches": 6, "range_cm-1": [288, 338], "kinetic_energy_percent": {"S": 96}}], "zero_point_energy_meV_per_atom": 29.4, "vibrational_free_energy_meV_per_atom": {"50 K": 29, "100 K": 24, "200 K": 2, "298 K": -31, "600 K": -175, "1000 K": -425}, "vibrational_entropy_J_per_K_mol_atoms": {"50 K": 5.2, "100 K": 14.0, "200 K": 27.5, "298 K": 36.6, "600 K": 53.5, "1000 K": 66.1}, "isochoric_heat_capacity_J_per_K_mol_atoms": {"50 K": 8.9, "100 K": 16.4, "200 K": 21.9, "298 K": 23.5, "600 K": 24.6, "1000 K": 24.8}, "isochoric_specific_heat_at_298_K_J_per_g_K": 0.266, "mean_on_site_force_constant_N_per_m": {"Rb": 37, "Th": 163, "S": 95}, "rms_displacement_along_one_axis_at_298_K_Å": {"Rb": 0.132, "Th": 0.088, "S": 0.102}, "rms_displacement_along_one_axis_at_0_K_Å": {"Rb": 0.052, "Th": 0.032, "S": 0.054}, "rms_displacement_by_axis_at_298_K_Å": {"Rb": {"a": 0.108, "b": 0.143, "c": 0.142}, "Th": {"a": 0.099, "b": 0.083, "c": 0.082}, "S": {"a": 0.102, "b": 0.102, "c": 0.101}}}, "structure": {"cell": {"a": 15.896, "b": 7.874, "c": 7.88}, "sites": [["Rb", "8d", 0.2074, 0, 0], ["Th", "8f", 0, 0.1648, 0.3352], ["S", "4a", 0, 0, 0], ["S", "16g", 0.1103, 0.1444, 0.6442]], "relaxed_in": "r²SCAN+rVV10", "starting_structure": "a calculated one from the Alexandria database"}, "ground_state": {"method": "r²SCAN+rVV10", "program": "dft", "energy_above_hull_meV_per_atom": 4, "magnetic_order": "none"}, "notes_on_the_results": {"notes": ["The optical frequencies at Γ are without the shift of the longitudinal modes, which takes none above the highest.", "The zone's boundary is listed only where a wave doubles the cell. The softest mode there has 68% of its kinetic energy on Th, 20% on S and 12% on Rb, and moves the atoms mostly along b."]}, "run_times": {"this_property": ["r²SCAN+rVV10 single point (18 atoms, 48 k-points): 49 s on 4 vCPUs (Intel Xeon).", "r²SCAN+rVV10 single point, 72 runs: from 9 s (18 atoms, 48 k-points) to 73 s (36 atoms, 24 k-points) on 16 vCPUs, summing to 43 min.", "r²SCAN DFPT permittivity and Born charges with their ground state (18 atoms, 36 k-points, further k-points of its own for the field's response): 92 s on 16 vCPUs (Intel Xeon).", "phonopy, phonon spectrum and thermal properties from given force constants (18 atoms): 3 s on 4 vCPUs (AMD EPYC).", "phonopy, phonon density of states from given force constants (18 atoms): 2 s on 4 vCPUs (AMD EPYC).", "phonopy, phonon dispersion from given force constants (18 atoms): 1 s on 4 vCPUs (AMD EPYC).", "Together these used 12 vCPU-hours."]}}